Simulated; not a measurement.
{"formula": "Zr9VO20", "space_group": "P1", "property": "electric field gradients and quadrupole couplings", "method": {"name": "r²SCAN+U (U = 1 eV on V)", "program": "dft", "known_error": "In our tests on 74 crystals, none a known magnet or with a U, 83 quadrupole couplings lay typically 10% from the measured ones, but small ones can be far off, and in four salts with nearly degenerate d orbitals Fe's Mössbauer splittings were mostly 1.6 to 3 times too large."}, "notes": ["The gradients are for atoms at rest. Vzz is the tensor's principal value of largest size. A coupling is the size of eQVzz/h, for the isotope's tabulated quadrupole moment Q (Stone, IAEA, INDC(NDS)-0833, 2021). A site's number counts its element's sites in the structure's order.", "The gradients are those of the magnetic state, whose order, uneven filling of the orbitals or slight distortion can give a site a gradient or an asymmetry that the structure's symmetry forbids. Where it makes a site's atoms differ, the largest is given. An NQR line leaves out the hyperfine field of that order, which would split it.", "The remaining notes are on the crystal's structure and ground state.", "r²SCAN+U can choose the wrong magnetic order, or give one to a crystal that really has none.", "A U can give moments to a compound with one d electron that really has none, as it does the metal SrVO₃, and VO₂, whose ions really pair."], "caution": "Some of these results are doubtful; see the notes after them.", "values": {"sites": {"Zr1": {"Vzz_1e21_V_per_m2": -7.21, "asymmetry": 0.86, "isotope": "91Zr", "quadrupole_coupling_size_MHz": 30.7, "highest_NQR_line_MHz": 8.3}, "Zr2": {"Vzz_1e21_V_per_m2": 6.55, "asymmetry": 0.73, "isotope": "91Zr", "quadrupole_coupling_size_MHz": 27.9, "highest_NQR_line_MHz": 7.71}, "Zr3": {"Vzz_1e21_V_per_m2": -7.47, "asymmetry": 0.52, "isotope": "91Zr", "quadrupole_coupling_size_MHz": 31.8, "highest_NQR_line_MHz": 9.11}, "Zr4": {"Vzz_1e21_V_per_m2": 4.71, "asymmetry": 0.86, "isotope": "91Zr", "quadrupole_coupling_size_MHz": 20.0, "highest_NQR_line_MHz": 5.42}, "Zr5": {"Vzz_1e21_V_per_m2": 4.61, "asymmetry": 0.45, "isotope": "91Zr", "quadrupole_coupling_size_MHz": 19.6, "highest_NQR_line_MHz": 5.68}, "Zr6": {"Vzz_1e21_V_per_m2": 8.85, "asymmetry": 0.17, "isotope": "91Zr", "quadrupole_coupling_size_MHz": 37.7, "highest_NQR_line_MHz": 11.2}, "Zr7": {"Vzz_1e21_V_per_m2": -8.12, "asymmetry": 0.72, "isotope": "91Zr", "quadrupole_coupling_size_MHz": 34.5, "highest_NQR_line_MHz": 9.57}, "Zr8": {"Vzz_1e21_V_per_m2": 9.27, "asymmetry": 0.3, "isotope": "91Zr", "quadrupole_coupling_size_MHz": 39.4, "highest_NQR_line_MHz": 11.6}, "Zr9": {"Vzz_1e21_V_per_m2": 5.26, "asymmetry": 0.27, "isotope": "91Zr", "quadrupole_coupling_size_MHz": 22.4, "highest_NQR_line_MHz": 6.62}, "V": {"Vzz_1e21_V_per_m2": 5.02, "asymmetry": 0.56, "Vzz_axis": "towards a neighbouring O", "isotope": "51V", "quadrupole_coupling_size_MHz": 6.31, "highest_NQR_line_MHz": 1.31}, "O1": {"Vzz_1e21_V_per_m2": 3.13, "asymmetry": 0.77, "isotope": "17O", "quadrupole_coupling_size_MHz": 1.94, "highest_NQR_line_MHz": 0.533}, "O2": {"Vzz_1e21_V_per_m2": 1.42, "asymmetry": 0.35, "isotope": "17O", "quadrupole_coupling_size_MHz": 0.878, "highest_NQR_line_MHz": 0.257}, "O3": {"Vzz_1e21_V_per_m2": 2.91, "asymmetry": 0.71, "isotope": "17O", "quadrupole_coupling_size_MHz": 1.8, "highest_NQR_line_MHz": 0.499}, "O4": {"Vzz_1e21_V_per_m2": 0.91, "asymmetry": 0.08, "isotope": "17O", "quadrupole_coupling_size_MHz": 0.561, "highest_NQR_line_MHz": 0.168}, "O5": {"Vzz_1e21_V_per_m2": 3.38, "asymmetry": 0.62, "isotope": "17O", "quadrupole_coupling_size_MHz": 2.09, "highest_NQR_line_MHz": 0.59}, "O6": {"Vzz_1e21_V_per_m2": 1.06, "asymmetry": 0.82, "isotope": "17O", "quadrupole_coupling_size_MHz": 0.655, "highest_NQR_line_MHz": 0.178}, "O7": {"Vzz_1e21_V_per_m2": -2.31, "asymmetry": 0.85, "isotope": "17O", "quadrupole_coupling_size_MHz": 1.43, "highest_NQR_line_MHz": 0.388}, "O8": {"Vzz_1e21_V_per_m2": -0.58, "asymmetry": 0.65, "isotope": "17O", "quadrupole_coupling_size_MHz": 0.361, "highest_NQR_line_MHz": 0.101}, "O9": {"Vzz_1e21_V_per_m2": -0.8, "asymmetry": 0.7, "isotope": "17O", "quadrupole_coupling_size_MHz": 0.498, "highest_NQR_line_MHz": 0.138}, "O10": {"Vzz_1e21_V_per_m2": 0.71, "asymmetry": 0.86, "isotope": "17O", "quadrupole_coupling_size_MHz": 0.437, "highest_NQR_line_MHz": 0.118}, "O11": {"Vzz_1e21_V_per_m2": 3.33, "asymmetry": 0.88, "isotope": "17O", "quadrupole_coupling_size_MHz": 2.06, "highest_NQR_line_MHz": 0.556}, "O12": {"Vzz_1e21_V_per_m2": 0.53, "asymmetry": 0.48, "isotope": "17O", "quadrupole_coupling_size_MHz": 0.33, "highest_NQR_line_MHz": 0.095}, "O13": {"Vzz_1e21_V_per_m2": -1.03, "asymmetry": 0.76, "isotope": "17O", "quadrupole_coupling_size_MHz": 0.637, "highest_NQR_line_MHz": 0.175}, "O14": {"Vzz_1e21_V_per_m2": -0.87, "asymmetry": 0.92, "isotope": "17O", "quadrupole_coupling_size_MHz": 0.54, "highest_NQR_line_MHz": 0.145}, "O15": {"Vzz_1e21_V_per_m2": 0.51, "asymmetry": 0.61, "isotope": "17O", "quadrupole_coupling_size_MHz": 0.314, "highest_NQR_line_MHz": 0.089}, "O16": {"Vzz_1e21_V_per_m2": 1.06, "asymmetry": 0.44, "isotope": "17O", "quadrupole_coupling_size_MHz": 0.655, "highest_NQR_line_MHz": 0.19}, "O17": {"Vzz_1e21_V_per_m2": -0.84, "asymmetry": 0.51, "isotope": "17O", "quadrupole_coupling_size_MHz": 0.522, "highest_NQR_line_MHz": 0.15}, "O18": {"Vzz_1e21_V_per_m2": 1.13, "asymmetry": 0.56, "isotope": "17O", "quadrupole_coupling_size_MHz": 0.698, "highest_NQR_line_MHz": 0.199}, "O19": {"Vzz_1e21_V_per_m2": 0.85, "asymmetry": 0.56, "isotope": "17O", "quadrupole_coupling_size_MHz": 0.524, "highest_NQR_line_MHz": 0.149}, "O20": {"Vzz_1e21_V_per_m2": 1.33, "asymmetry": 0.42, "isotope": "17O", "quadrupole_coupling_size_MHz": 0.823, "highest_NQR_line_MHz": 0.239}}}, "structure": {"cell": {"a": 6.427, "b": 6.939, "c": 8.3, "alpha": 80.92, "beta": 84.92, "gamma": 72.43}, "sites": [["Zr", "1a", 0, 0, 0], ["Zr", "1a", 0.0318, 0.4813, 0.9491], ["Zr", "1a", 0.2327, 0.2732, 0.5598], ["Zr", "1a", 0.3909, 0.594, 0.2152], ["Zr", "1a", 0.4432, 0.0791, 0.1481], ["Zr", "1a", 0.5786, 0.4105, 0.8057], ["Zr", "1a", 0.616, 0.8955, 0.7501], ["Zr", "1a", 0.7966, 0.1853, 0.4125], ["Zr", "1a", 0.8362, 0.6796, 0.3468], ["V", "1a", 0.1647, 0.7742, 0.6116], ["O", "1a", 0.0112, 0.8168, 0.8068], ["O", "1a", 0.0296, 0.6595, 0.1347], ["O", "1a", 0.1173, 0.0344, 0.4837], ["O", "1a", 0.1146, 0.2124, 0.1082], ["O", "1a", 0.1905, 0.6266, 0.431], ["O", "1a", 0.2198, 0.4663, 0.7364], ["O", "1a", 0.3006, 0.051, 0.7471], ["O", "1a", 0.3212, 0.8562, 0.054], ["O", "1a", 0.4003, 0.4161, 0.0213], ["O", "1a", 0.42, 0.2582, 0.34], ["O", "1a", 0.4631, 0.692, 0.6561], ["O", "1a", 0.5148, 0.8125, 0.3076], ["O", "1a", 0.596, 0.2236, 0.6202], ["O", "1a", 0.6412, 0.0562, 0.9395], ["O", "1a", 0.7165, 0.4556, 0.2483], ["O", "1a", 0.7084, 0.6231, 0.8981], ["O", "1a", 0.8078, 0.0145, 0.2203], ["O", "1a", 0.8095, 0.8597, 0.5361], ["O", "1a", 0.9042, 0.2719, 0.8514], ["O", "1a", 0.9103, 0.41, 0.5064]], "relaxed_in": "r²SCAN+U (U = 1 eV on V)", "starting_structure": "a calculated one from the Alexandria database"}, "ground_state": {"method": "r²SCAN+U", "program": "dft", "energy_above_hull_meV_per_atom": 48, "magnetic_order": "ferromagnetic", "kind_of_order_is_decided_in_this_method": false}, "notes_on_the_results": {"notes": ["By Löwdin's projections, V's d orbitals hold 3.11 electrons, and dxy + dx²−y² − (dxz + dyz)/2 − dz² is +0.50, with z along the axis of Vzz. These counts move charge from anions to cations, so they compare only between sites with like neighbours, and to about 0.03 electron. A positive imbalance makes Vzz more positive, but uneven p orbitals, which aren't counted, often outweigh it.", "Where the asymmetry is near 1, Vzz's sign and axis say little.", "The remaining notes are on the crystal's structure and ground state.", "The magnetic order is undecided, since the lowest states are too close to rank with confidence.", "The electrons with a U may settle in several states, and this is the lowest that a search found in this cell."]}, "run_times": {"this_property": ["r²SCAN+U single point with electric field gradients (30 atoms, 120 k-points, spin-polarised): 98 s on 16 vCPUs (AMD EPYC).", "r²SCAN+U single point (30 atoms, 120 k-points, spin-polarised): 2.4 min on 16 vCPUs (AMD EPYC).", "Together these used 64 vCPU-minutes."]}}